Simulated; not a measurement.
{"formula": "SrYGaS4", "space_group": "P2_1/m", "property": "band gap under pressure", "method": {"name": "r²SCAN, from cells of slightly less and more volume with the shape and atoms relaxed, at 0 K", "program": "dft", "known_error": "In our tests of r²SCAN on nine mostly stiff crystals without moments, the gap's dE/d ln V was on average 1.0 eV from the measured one and its dE/dP 7 meV per GPa, though a soft crystal's error per GPa can be many times that."}, "notes": ["The remaining notes are on the crystal's structure and ground state.", "The gap in r²SCAN is typically 20 to 30% too narrow, by our tests."], "caution": "Some of these results are doubtful; see the notes after them.", "values": {"gap_slope_with_pressure_meV_per_GPa": -64.9, "gap_slope_with_log_volume_eV": 2.69, "least_direct_gap_slope_with_log_volume_eV": 1.13, "hydrostatic_bulk_modulus_GPa": 41.4}, "structure": {"cell": {"a": 6.512, "b": 6.663, "c": 8.017, "beta": 107.15}, "sites": [["Sr", "2e", 0.2478, 0.25, 0.0599], ["Y", "2e", 0.2223, 0.25, 0.5546], ["Ga", "2e", 0.7606, 0.25, 0.6803], ["S", "2e", 0.5489, 0.25, 0.4052], ["S", "2e", 0.5599, 0.25, 0.8629], ["S", "4f", 0.0019, 0.5051, 0.7292]], "relaxed_in": "r²SCAN", "starting_structure": "a calculated one from the Alexandria database"}, "ground_state": {"method": "r²SCAN", "program": "dft", "energy_above_hull_meV_per_atom": 83, "band_gap_eV": 2.06, "magnetic_order": "none"}, "notes_on_the_results": {"notes": ["With 2% less and more volume (steps of 0.02 in ln V), and the shape and atoms relaxed, the pressure changes by +0.88 and −0.78 GPa, which is a bulk modulus of 41.4 GPa. Each 1% of volume changes a by 0.26%, b by 0.49% and c by 0.21%, and the angles too.", "The r²SCAN gap changes by −57 meV when squeezed and by +50 meV when stretched, so dE/d ln V is 2.69 eV and dE/dP is −64.9 meV per GPa.", "The least direct gap changes by −26 meV when squeezed and by +19 meV when stretched, so its dE/d ln V is 1.13 eV and its dE/dP is −27.3 meV per GPa.", "Its elastic constants didn't settle whether the structure is mechanically stable, and these results are for it with its symmetry kept."]}, "run_times": {"this_property": ["r²SCAN relaxation in a fixed cell, 7 runs (14 atoms, 120 k-points): from 12 s to 33 s (both of those: 5 steps) on 16 vCPUs, summing to 2.6 min.", "r²SCAN single point with band energies, 3 runs (14 atoms, 30 k-points, bands at 50 k-points): 7 to 10 s each on 16 vCPUs (Intel Xeon), summing to 27 s.", "Together these used 49 vCPU-minutes."]}}